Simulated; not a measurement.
{"formula": "C23H45N3O3", "space_group": "P1", "property": "refractive index and optical absorption", "method": {"name": "r²SCAN+rVV10 by independent particles, moved to HSE06's gap, without excitons, local fields, phonons or spin–orbit coupling", "program": "dft", "known_error": "In our tests on three crystals of molecules or rare-gas atoms the refractive index was 6 to 9% too high, partly because their relaxed cells are denser than the measured ones."}, "notes": ["The onsets rest on HSE06's gap, which is too narrow in such crystals, and leave out excitons, which lower a real edge and so take back much of that error, or reverse it. In our two tests, that gap lay 0.3 and 0.4 eV above the measured edge of absorption.", "Coordinates of k are in the reciprocal axes of the conventional cell.", "The remaining notes are on the crystal's structure and ground state.", "In a crystal of molecules, the gap in r²SCAN+rVV10 was typically 35 to 45% narrower than by G₀W₀ in our tests."], "caution": "The crystal's structure or ground state is in some doubt; see the notes after the results.", "structure": {"cell": {"a": 4.975, "b": 5.004, "c": 25.512, "alpha": 83.82, "beta": 87.49, "gamma": 63.48}, "sites": [["C", "1a", 0, 0, 0], ["C", "1a", 0.0263, -0.0543, 0.2653], ["C", "1a", 0.0736, -0.1006, 0.6262], ["C", "1a", 0.0999, 0.5202, 0.4989], ["C", "1a", 0.094, 0.0332, 0.0542], ["C", "1a", 0.1328, 0.6828, 0.9229], ["C", "1a", 0.107, 0.7803, 0.0939], ["C", "1a", 0.2044, 0.5796, 0.5497], ["C", "1a", 0.2267, 0.7171, 0.9768], ["C", "1a", 0.2607, 0.3679, 0.8454], ["C", "1a", 0.3582, 0.4026, 0.899], ["C", "1a", 0.4102, 0.5858, 0.3275], ["C", "1a", 0.4613, 0.298, 0.361], ["C", "1a", 0.4211, 0.3601, 0.1572], ["C", "1a", 0.485, 0.0851, 0.822], ["C", "1a", 0.724, 0.197, 0.3987], ["C", "1a", 0.6968, 0.2833, 0.1902], ["C", "1a", 0.7271, 0.5018, 0.7263], ["C", "1a", 0.7622, -0.0747, 0.4357], ["C", "1a", 0.7774, 0.0007, 0.2275], ["C", "1a", 0.8478, 0.1786, 0.6503], ["C", "1a", 0.9502, 0.218, 0.7031], ["C", "1a", 0.9701, 0.8542, 0.574], ["H", "1a", 0.0407, 0.3665, 0.8494], ["H", "1a", 0.1224, 0.7009, 0.6542], ["H", "1a", 0.0969, 0.882, 0.8959], ["H", "1a", 0.1169, 0.5036, 0.2803], ["H", "1a", 0.1691, 0.2211, 0.698], ["H", "1a", 0.198, 0.8324, 0.4488], ["H", "1a", 0.2693, 0.3114, 0.4849], ["H", "1a", 0.2655, 0.3797, 0.5779], ["H", "1a", 0.2879, -0.088, 0.6203], ["H", "1a", 0.2262, 0.5663, 0.8182], ["H", "1a", 0.2578, 0.3331, 0.3834], ["H", "1a", 0.2244, 0.4091, 0.1823], ["H", "1a", 0.2581, 0.5196, 1.004], ["H", "1a", 0.3122, 0.0379, 0.0521], ["H", "1a", 0.4102, 0.6062, 0.542], ["H", "1a", 0.3513, 0.7685, 0.3523], ["H", "1a", 0.3955, 0.2032, 0.9261], ["H", "1a", 0.4114, 0.0644, 0.7836], ["H", "1a", 0.4471, 0.7189, 0.974], ["H", "1a", 0.5006, 0.1215, 0.3357], ["H", "1a", 0.4527, 0.1693, 0.1359], ["H", "1a", 0.5172, 0.8841, 0.848], ["H", "1a", 0.5088, 0.5006, 0.7327], ["H", "1a", 0.5418, 0.6705, 0.1112], ["H", "1a", 0.5772, 0.4066, 0.8953], ["H", "1a", 0.6174, 0.5581, 0.3067], ["H", "1a", 0.5802, 0.019, 0.2508], ["H", "1a", 0.6314, 0.1697, 0.6554], ["H", "1a", 0.7047, 0.0845, 0.8169], ["H", "1a", 0.6896, 0.3778, 0.4231], ["H", "1a", 0.6553, 0.4711, 0.2128], ["H", "1a", 0.6907, 0.7016, 0.6997], ["H", "1a", 0.7602, 0.8329, 0.5799], ["H", "1a", 0.8036, 0.3777, 0.6227], ["H", "1a", 0.8043, 0.5263, 0.7641], ["H", "1a", 0.7812, 0.9968, 0.0035], ["H", "1a", 0.8416, 0.8058, 0.2053], ["H", "1a", 0.8932, 0.4963, 0.5055], ["H", "1a", 0.9321, 0.1503, 0.377], ["H", "1a", 0.8864, 0.2566, 0.1643], ["H", "1a", 0.9155, 0.0544, 0.5462], ["H", "1a", 0.9137, 0.6789, 0.9263], ["H", "1a", 0.9886, 0.0208, 0.7309], ["H", "1a", 0.9312, 0.2452, 0.0682], ["H", "1a", 0.9683, 0.1981, 0.9732], ["O", "1a", 0.0921, 0.1482, 0.2744], ["O", "1a", 0.5516, 0.8591, 0.4457], ["O", "1a", 0.8883, 0.7244, 0.1011], ["N", "1a", 0.1684, 0.668, 0.2897], ["N", "1a", 0.3668, 0.6205, 0.1199], ["N", "1a", 1.034, 0.7664, 0.4579]], "relaxed_in": "r²SCAN+rVV10", "starting_structure": "a measured one from the Crystallography Open Database"}, "values": {"refractive_index_at_long_wavelengths": 1.6, "electronic_permittivity": 2.55, "refractive_index_at_589_nm": 1.61, "refractive_index_at_589_nm_by_polarisation": {"at 28° from c": 1.56, "at 23° from b": 1.62, "at 30° from a": 1.65}, "birefringence_at_long_wavelengths": 0.081, "birefringence_at_589_nm": 0.088, "abbe_number": 61, "onset_of_direct_absorption_at_1_per_μm_eV": 6.53, "onset_above_band_gap_eV": 0.15, "onset_of_direct_absorption_at_10_per_μm_eV": 6.64, "direct_absorption_at_589_nm_per_μm": 0, "efficiency_of_an_ideal_solar_cell_0.5_μm_thick_by_direct_absorption_percent": 0.0}, "ground_state": {"method": "r²SCAN+rVV10", "program": "dft", "energy_above_hull_meV_per_atom": 63, "magnetic_order": "none"}, "notes_on_the_results": {"notes": ["Every transition is moved up by 1.13 eV, which makes the least direct gap 6.53 eV, as in HSE06. The band gap in HSE06 is 6.39 eV, and without phonons nothing is absorbed between the two.", "The transition across r²SCAN+rVV10's least direct gap, at the zone-boundary point k = (0, 0, 0.5), is weak: its Kane energy 2|p|²/m is 0.82 eV, as a mean over polarisations. The first transition at that point whose mean Kane energy is 1 eV or more lies 0.16 eV higher.", "Some polarisation reaches 1 per μm at 6.53 eV, and at 6.67 eV all of them do, a spread of 0.14 eV. The first polarisation lies at 57° from a and the last at 18° from c, 86° apart.", "Up to 14 eV, the mean ε₂, smoothed by 0.1 eV, has a peak of 1.4 at 6.9 eV.", "The remaining notes are on the crystal's structure and ground state.", "The crystal's relaxation moved far from the starting structure.", "Its volume ends 6% smaller than in the measured structure from which it began. The calculation leaves out thermal and zero-point expansion."]}, "run_times": {"this_property": ["HSE06 single point with band energies (74 atoms, 16 k-points, bands at 5 k-points): 34 s on 32 vCPUs (AMD EPYC).", "r²SCAN+rVV10 single point with independent-particle optics (74 atoms, 36 k-points, 239 bands, k·p interpolation between the k-points): 53 s on 16 vCPUs (AMD EPYC).", "r²SCAN+rVV10 single point with independent-particle optics (74 atoms, 36 k-points, 1 k-point for the optics, 110 empty bands): 44 s on 16 vCPUs (AMD EPYC).", "Together these used 44 vCPU-minutes."]}}